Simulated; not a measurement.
{"formula": "Rb2RuCl2F4", "space_group": "C2/m", "property": "orbital make-up of the electronic states", "method": {"name": "r²SCAN+rVV10, with Löwdin's projections of the states", "program": "our DFT code", "known_error": "In our tests on 61 crystals, our DFT code and VASP agreed within 0.05 eV on a centre and 1 point on a share nine times in ten, but another choice of orbitals often changes a share by 10 to 60% of itself, and typically moves a centre by 0.1 eV, or by 0.3 for an early metal's d and 0.7 for a metal's p."}, "notes": ["Our DFT code projects the states on free atoms' orbitals, made orthogonal by Löwdin's method, and our own script averages over energy, so counts and shares are approximate.", "A shell's centre is the mean energy of the middle 80% of its filled states, over all its element's atoms, and its marks are the means around their 10% and 90% points. Its count includes its share of the bonds, so a formally empty shell has one too.", "What a shell has below the lowest energy that is counted, as in the 2s bands of N, O and F, is left out, so its count can be short.", "Energies are from the valence-band top, and states are counted down to −12 eV, or −17 for Rb 4p. A shell may have gaps between its marks, so its centre is a mean and needn't be a level. Weight in a distant band can pull a mark far out, and the centre too.", "The shares of the highest filled and the lowest empty state are means over any states that are degenerate with them. Those within 0.3 eV can differ, since a flatter band nearby can outweigh that state.", "The rest of the states lies in shells that aren't named, such as most elements' outer s, or in no orbital, as between the atoms. Most metals' empty p shells aren't projected on, so their neighbours' counts and shares take in part of that weight.", "These states are calculated without spin–orbit coupling, which would split Rb 4p.", "The remaining notes are on the crystal's structure and ground state.", "Without a U, the gap in r²SCAN+rVV10 of a compound with moments on an open d shell can be several times too narrow.", "r²SCAN+rVV10 can choose the wrong magnetic order, or give one to a crystal that really has none."], "caution": "The crystal's structure or ground state is in some doubt; see the notes after the results.", "values": {"filled_shells": {"Rb 4p": {"electrons_per_atom": 6.0, "centre_eV": -9.66, "lower_mark_eV": -9.8, "upper_mark_eV": -9.5}, "Ru 4d": {"electrons_per_atom": 5.8, "centre_eV": -3.82, "lower_mark_eV": -6.8, "upper_mark_eV": -0.4}, "Cl 3p": {"electrons_per_atom": 5.5, "centre_eV": -2.74, "lower_mark_eV": -4.9, "upper_mark_eV": -1.8}, "F 2p": {"electrons_per_atom": 5.6, "centre_eV": -4.66, "lower_mark_eV": -6.5, "upper_mark_eV": -2.9}}, "shares_within_0.3_eV_of_the_valence_band_top_percent": {"Ru 4d": 66, "Cl 3p": 18, "F 2p": 14, "the rest": 2}, "shares_within_0.3_eV_of_the_conduction_band_bottom_percent": {"Ru 4d": 73, "F 2p": 13, "Cl 3p": 12, "the rest": 2}, "shares_of_the_highest_filled_state_percent": {"Ru 4d": 64, "Cl 3p": 21, "F 2p": 14, "the rest": 1}, "shares_of_the_lowest_empty_state_percent": {"Ru 4d": 74, "F 2p": 13, "Cl 3p": 11, "the rest": 2}}, "structure": {"cell": {"a": 9.093, "b": 8.286, "c": 6.639, "beta": 133.12}, "sites": [["Rb", "4g", 0, 0.2486, 0], ["Ru", "2c", 0, 0, 0.5], ["Cl", "4h", 0, 0.2818, 0.5], ["F", "4i", 0.1663, 0, 0.4238], ["F", "4i", 0.2339, 0, 0.8974]], "relaxed_in": "r²SCAN+rVV10", "starting_structure": "a calculated one, made by putting other elements into a structure from the Materials Project or the Crystallography Open Database and relaxing it with the learned potential PET-OMat"}, "ground_state": {"method": "r²SCAN+rVV10", "program": "our DFT code", "energy_above_hull_meV_per_atom": 25, "magnetic_order": "antiferromagnetic", "kind_of_order_is_decided_in_this_method": false}, "notes_on_the_results": {"notes": ["The highest energy at which Rb 4p holds most of the states is −9.49 eV, and the next band begins 2.25 eV above that.", "The remaining notes are on the crystal's structure and ground state.", "The crystal's relaxation began in space group I4/m with 9 atoms in the primitive cell, and didn't keep that symmetry.", "The magnetic order is undecided, since the lowest states are too close to rank with confidence.", "The ground state leaves out spin–orbit coupling, which is strong on Ru, and can change or remove the moments, and with them the order and any gap."]}, "run_times": {"this_property": ["Our DFT code, r²SCAN+rVV10 single point with density of states (18 atoms, 90 k-points, 600-point k-mesh for the density of states, spin-polarised): 96 s on 16 vCPUs (AMD EPYC)."]}}